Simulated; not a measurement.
{"formula": "Li3LaY2Se6", "space_group": "C2/m", "property": "orbital make-up of the electronic states", "method": {"name": "r²SCAN, with Löwdin's projections of the states", "program": "our DFT code", "known_error": "In our tests on 61 crystals, our DFT code and VASP agreed within 0.05 eV on a centre and 1 point on a share nine times in ten, but another choice of orbitals often changes a share by 10 to 60% of itself, and typically moves a centre by 0.1 eV, or by 0.3 for an early metal's d and 0.7 for a metal's p."}, "notes": ["Our DFT code projects the states on free atoms' orbitals, made orthogonal by Löwdin's method, and our own script averages over energy, so counts and shares are approximate.", "A shell's centre is the mean energy of the middle 80% of its filled states, over all its element's atoms, and its marks are the means around their 10% and 90% points. Its count includes its share of the bonds, so a formally empty shell has one too.", "The shares of the highest filled and the lowest empty state are means over any states that are degenerate with them. Those within 0.3 eV can differ, since a flatter band nearby can outweigh that state.", "The rest of the states lies in shells that aren't named, such as most elements' outer s, or in no orbital, as between the atoms. Most metals' empty p shells aren't projected on, so their neighbours' counts and shares take in part of that weight.", "The d shells of La and Y are wide enough to take in part of the neighbours' states, so their weight in the filled states can be too high.", "The f shell of La is empty in the free atom, so its count is mixed in from other states, and its weight in the filled states depends much on the projection.", "These states are calculated without spin–orbit coupling, which would split Se 4p.", "The remaining notes are on the crystal's structure and ground state.", "The gap in r²SCAN is typically 20 to 30% too narrow, by our tests."], "structure": {"cell": {"a": 7.177, "b": 12.445, "c": 6.925, "beta": 110.05}, "sites": [["Li", "2a", 0, 0, 0], ["Li", "4g", 0, 0.3275, 0], ["La", "2d", 0, 0.5, 0.5], ["Y", "4h", 0, 0.1663, 0.5], ["Se", "4i", 0.2386, 0, 0.7555], ["Se", "8j", 0.2434, 0.1729, 0.2469]], "relaxed_in": "r²SCAN", "starting_structure": "a calculated one from the Alexandria database"}, "values": {"filled_shells": {"La 5d": {"electrons_per_atom": 1.8, "centre_eV": null, "lower_mark_eV": null, "upper_mark_eV": -1.1}, "La 4f": {"electrons_per_atom": 0.2, "centre_eV": -1.1, "lower_mark_eV": -3.8, "upper_mark_eV": -0.4}, "Y 4d": {"electrons_per_atom": 1.8, "centre_eV": null, "lower_mark_eV": null, "upper_mark_eV": -1.1}, "Se 4p": {"electrons_per_atom": 4.9, "centre_eV": -1.71, "lower_mark_eV": -2.9, "upper_mark_eV": -0.6}}, "shares_within_0.3_eV_of_the_valence_band_top_percent": {"Se 4p": 93, "La 4f": 3, "Y 4d": 1, "La 5d": 1, "the rest": 2}, "shares_within_0.3_eV_of_the_conduction_band_bottom_percent": {"Y 4d": 52, "La 5d": 30, "Se 4p": 9, "La 4f": 1, "the rest": 8}, "shares_of_the_highest_filled_state_percent": {"Se 4p": 94, "La 4f": 4, "the rest": 3}, "shares_of_the_lowest_empty_state_percent": {"Y 4d": 54, "La 5d": 31, "Se 4p": 8, "the rest": 8}}, "ground_state": {"method": "r²SCAN", "program": "our DFT code", "energy_above_hull_meV_per_atom": 16, "magnetic_order": "none"}, "notes_on_the_results": {"notes": ["Part of La 5d lies far down, among the s bands, which pull its lower mark down to −10.8 eV, and can pull its centre too, which comes out at −2.84 eV, so neither is given as a value.", "Part of Y 4d lies far down, among the s bands, which pull its lower mark down to −10.7 eV, and can pull its centre too, which comes out at −2.76 eV, so neither is given as a value.", "Energies are from the valence-band top, and states are counted down to −12 eV, or −17 for La 5d, Y 4d and Se 4p. A shell may have gaps between its marks, so its centre is a mean and needn't be a level. Weight in a distant band can pull a mark far out, and the centre too."]}, "run_times": {"this_property": ["Our DFT code, r²SCAN single point with density of states (12 atoms, 100 k-points, 900-point k-mesh for the density of states): 19 s on 16 vCPUs (AMD EPYC)."]}}